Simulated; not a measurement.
{"formula": "RbNa3Cu2P2", "space_group": "Pm", "property": "effective masses", "method": {"name": "r²SCAN without spin–orbit coupling or phonons, as the bare bands' conductivity masses, averaged over each edge's carriers at 300 K", "program": "The DFT code and BoltzTraP2 26.3.1"}, "notes": ["A carrier's mass is the harmonic mean over directions.", "The distance to the next band is the least at one k-point, among the states within 0.1 eV of the edge.", "Coordinates of k are in the reciprocal axes of the conventional cell."], "caution": "Some of these results are doubtful; see the notes after them.", "structure": {"cell": {"a": 5.54, "b": 5.294, "c": 6.28, "beta": 105.9}, "sites": [["Rb", "1a", 0, 0, 0], ["Na", "1a", 0.3613, 0, 0.6753], ["Na", "1b", 0.1046, 0.5, 0.3768], ["Na", "1b", 0.746, 0.5, 0.6713], ["Cu", "2c", 0.5637, 0.2573, 0.1884], ["P", "1a", 0.777, 0, 0.4531], ["P", "1b", 0.3497, 0.5, 0.9108]], "relaxed_in": "r²SCAN", "starting_structure": "a calculated one from the Open Quantum Materials Database"}, "values": {"electron_mass_mₑ": 0.27, "electron_masses_by_direction_mₑ": {"along b": 0.13, "at 5° from the normal to the ab plane": 0.44, "at 5° from a": 0.74}, "electron_density_of_states_mass_mₑ": 0.34, "effective_density_of_conduction_states_at_300_K_per_cm3": 4.9e+18, "conduction_bottom_at": "Γ", "distance_to_the_next_conduction_band_eV": 0.99, "hole_mass_mₑ": 1.2, "hole_masses_by_direction_mₑ": {"along b": 0.55, "normal to the ab plane": 2.2, "along a": 5.3}, "hole_density_of_states_mass_mₑ": 1.7, "effective_density_of_valence_states_at_300_K_per_cm3": 5.7e+19, "valence_top_at": "zone-boundary point k = (0, 0, 0.5)", "distance_to_the_next_valence_band_eV": 0.0}, "ground_state": {"method": "r²SCAN", "program": "dft", "energy_above_hull_meV_per_atom": 54, "magnetic_order": "none"}, "notes_on_the_results": {"notes": ["HSE06 puts the valence top near k = (0.2, 0, −0.53), so the holes' masses may differ from these.", "The gap of these bands, 0.69 eV, is well under HSE06's with spin–orbit coupling, 1.20, so a light band's mass is probably too light.", "The remaining notes are on the crystal's structure and ground state.", "At its size, the gap in r²SCAN is typically 20 to 40% too narrow, by our tests, and can be under half the real one."], "on_the_method": {"known_error": "These bands' gap is far from HSE06's, which our tests don't cover, and a light band's mass can then be off by a factor of two or more."}}, "run_times": {"this_property": ["r²SCAN single point with band energies (8 atoms, 120 k-points, bands at 93 k-points): 44 s on 4 vCPUs (Intel Xeon).", "r²SCAN single point with band energies, 4 runs (8 atoms, 120 k-points): from 6 s (bands at 290 k-points) to 20 s (bands at 320 k-points) on 16 vCPUs, summing to 57 s.", "BoltzTraP2, band interpolation and Boltzmann transport (8 atoms, 3 bands, 602 irreducible k-points): 5 s on 4 vCPUs (AMD EPYC).", "Together these used 18 vCPU-minutes."]}}